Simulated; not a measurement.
{"material": "amorphous Si₆₇La₁₉Al₁₄ oxide", "nominal_atomic_percent": {"Al": 4.94, "La": 6.7, "O": 64.73, "Si": 23.63}, "how_its_cells_were_made": "The learned potential PET-MAD-S 1.6 cooled 6 melts of about 102 atoms (starting temperature 3900 to 4100 K) at 86 to 91 K/ps, with its pressure corrected to DFT's, to 45% of their starting temperature, and then to 300 K in a few ps. VASP, in r²SCAN+rVV10 without spin, then relaxed each glass's atoms and volume at 0 K. Springs kept the hot anions from pairing. So fast a quench leaves more disorder than a real glass has, and the composition may really crystallise or unmix.", "cell": "Number 3 of 6. One cell's values scatter about the glass's.", "atoms_in_the_cell": {"Al": 5, "La": 7, "O": 66, "Si": 24}, "structure": {"method": "A learned potential's quench, last relaxed in r²SCAN+rVV10 by our DFT code.", "cubic_cell_side_angstrom": 11.268, "positions_angstrom": {"Al": [[9.98, 3.48, 5.64], [7.25, 4.05, 7.33], [8.93, 5.85, 1.03], [7.93, 1.21, 4.48], [9.35, 6.17, 7.18]], "La": [[1.92, 6.36, 7.93], [5.14, 9.5, 3.66], [2.71, 6.33, 3.02], [10.67, 1.95, 0.1], [5.98, 3.93, 2.19], [7.04, 7.59, 9.37], [3.38, 1.37, 9.68]], "O": [[10.88, 6.49, 6.42], [6.15, 4.22, 6.0], [3.39, 10.6, 8.9], [7.73, 9.17, 3.02], [10.45, 2.67, 7.54], [8.33, 4.44, 1.85], [3.27, 8.89, 11.26], [4.58, 7.91, 2.08], [1.37, 1.27, 3.64], [7.68, 2.62, 3.48], [5.43, 6.76, 6.02], [8.94, 3.94, 10.09], [0.71, 8.64, 0.7], [3.63, 4.93, 6.43], [7.88, 10.96, 0.95], [2.49, 10.54, 5.0], [4.65, 5.22, 3.97], [0.09, 4.54, 9.14], [2.28, 6.58, 0.5], [0.46, 0.04, 0.59], [7.64, 2.48, 7.93], [2.89, 2.68, 5.29], [2.92, 8.74, 7.03], [6.86, 4.98, 8.79], [10.06, 2.49, 2.16], [9.75, 8.0, 4.52], [3.21, 8.12, 4.49], [5.69, 10.83, 1.95], [1.06, 10.02, 2.87], [5.08, 2.01, 2.59], [8.98, 7.09, 2.15], [7.9, 7.15, 6.95], [3.94, 2.52, 7.78], [9.01, 1.78, 5.86], [2.14, 3.64, 2.97], [5.14, 8.52, 8.47], [5.94, 9.12, 0.04], [0.74, 6.52, 4.0], [6.65, 9.07, 5.68], [1.14, 3.41, 0.48], [9.49, 6.32, 8.91], [6.55, 0.29, 5.07], [3.43, 11.13, 2.67], [7.61, 5.93, 11.08], [3.12, 1.83, 1.05], [8.53, 9.29, 9.3], [7.41, 10.86, 7.47], [6.35, 3.57, 11.13], [6.88, 11.22, 10.01], [3.1, 5.2, 9.57], [9.27, 0.63, 8.7], [3.57, 4.48, 0.97], [7.35, 7.01, 4.3], [8.86, 0.17, 3.49], [1.51, 7.77, 9.54], [0.36, 3.21, 5.11], [4.82, 10.49, 6.71], [9.52, 4.28, 4.17], [4.77, 6.68, 11.07], [8.89, 4.55, 6.71], [1.64, 3.79, 7.38], [1.02, 1.99, 9.32], [10.38, 5.71, 0.09], [9.96, 9.73, 1.83], [0.8, 8.58, 5.63], [4.97, 0.56, 0.11]], "Si": [[6.37, 10.57, 6.32], [4.44, 0.84, 1.71], [10.05, 5.18, 9.9], [8.04, 10.77, 8.98], [3.11, 3.36, 6.75], [6.86, 7.46, 5.78], [9.02, 1.78, 7.56], [2.34, 9.0, 5.52], [4.09, 9.58, 7.9], [0.52, 3.15, 8.38], [0.23, 9.99, 1.45], [8.53, 7.8, 3.46], [11.15, 7.36, 5.04], [8.59, 10.42, 2.31], [7.33, 4.47, 10.28], [2.42, 3.26, 1.37], [1.61, 2.73, 4.27], [3.45, 5.65, 11.03], [1.87, 8.05, 11.05], [9.03, 3.43, 2.92], [5.01, 5.24, 5.54], [4.65, 8.2, 0.5], [2.04, 11.1, 3.53], [6.34, 10.79, 0.29]]}}, "density": {"method": "The volume that VASP's r²SCAN+rVV10 gave after the learned potential's quench.", "known_error": "It was 4% from the measured density (root mean square) in 45 oxide glasses and dense films.", "g_per_cm3": 3.29}, "thermal_conductivity": {"method": "Calculated by the harmonic theory of Allen and Feldman, in r²SCAN+rVV10 without spin, by our plane-wave PAW DFT code. That relaxed the cell's atoms again at its volume, to 0.003 eV/Å, and found its force constants by perturbation theory, at 500 eV and Γ. They were interpolated to 4×4×4 wavevectors, with the long-ranged forces of the Born charges. A mode's diffusivity sums its couplings to the others by the heat flux, and we gave that sum's delta function a Gaussian's standard deviation of 1.4 meV, which is four spacings of the lower half of the modes. The modes have Bose–Einstein statistics, and the structure is frozen at every temperature. Anharmonicity, the long free paths of sound waves, any electrons' heat and a film's interfaces are left out.", "known_error": "It usually reads low, and it failed its check on films. For about 55 bulk oxide glasses at room temperature, it gave a median 0.8 of the measured value, and 0.65 to 1.1 for eight in ten. About a quarter of those were measured as diffusivities, which we multiplied by our own heat capacities. For 19 oxide and nitride films the median was 0.8 too, but that range was 0.5 to 1.6, and it predicted the changes between one laboratory's films no better than assuming none. In–Zn and In–Ga–Zn oxides read 0.45 to 0.75, and no oxide of Hf or Zr could be checked. Other temperatures are nearly unchecked, and the cold values can be much lower still, as Si₃N₄'s was at 100 K.", "at_300_k_w_per_m_k": 0.724, "along_x_y_and_z_at_300_k_w_per_m_k": [0.707, 0.695, 0.77], "by_temperature_w_per_m_k": {"100 K": 0.357, "150 K": 0.492, "200 K": 0.592, "250 K": 0.667, "300 K": 0.724, "400 K": 0.804, "500 K": 0.854, "600 K": 0.886}}, "dielectric_response": {"method": "Perturbation theory in r²SCAN+rVV10 by our DFT code, on a shifted 2×2×2 mesh, with the ions' part from the harmonic modes at Γ. One soft mode can dominate that part in a cell.", "known_error": "These weren't themselves checked against measurements. In 356 oxide cells both constants were a median 2% above those of a method in VASP, whose static constant erred by about 25% against measured oxides. That one was 1.6 to 1.8 times too high for five of nine films with much La or Zr, and only 0.4 to 0.6 of the four highest measured constants, those of Nb₂O₅, SrTa₂O₆, LaLuO₃ and a bismuth borate.", "electronic_dielectric_constant": 2.64, "static_dielectric_constant": 7.04, "mean_born_charges_e": {"Al": 2.75, "La": 3.84, "O": -1.79, "Si": 3.24}}, "run_times": ["r²SCAN+rVV10 relaxation, perturbation theory with a field and Allen–Feldman sums in our DFT code (102 atoms): 447 s on 16 vCPUs (AMD EPYC)."]}